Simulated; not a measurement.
{"material": "amorphous In₀.₈Hf₀.₂O₁.₆ on GaN", "family": "amorphous insulators on GaN and silicon carbide", "design": {"channel": "GaN", "host": "In", "guest": "Hf", "share": 0.2, "nitrogen": 0}, "what": "one cell of amorphous In₀.₈Hf₀.₂O₁.₆", "formula": "Hf9In36O72", "method": "Quenched from the melt with the learned potential PET-MAD, which also gave the vibrations, and relaxed with its cell in r²SCAN (our DFT code). The gap with vibrations is from one snapshot, so its difference from the gap at rest is noisy. A gap is at Γ. It passes over one filled level for every 20 anions, and up to as many empty ones that are spread over fewer than ten atoms. The optical permittivity is from r²SCAN in VASP.", "check_against_measurements": {"summary": "Barriers for holes were compared with 18 photoemission values from three groups, mostly of simple oxides on GaN. A change of insulator within one group's values was 0.63 eV off, against 1.03 eV for predicting no change, but among the metal oxides alone it was hardly better than predicting no change. Barriers for electrons failed the same check (1.6 eV off, no better than no change), and oxynitrides, the interface's own dipole and the other properties are unchecked.", "properties": {"barrier for holes": {"bar": "missed, with an error in a change of 0.63 eV, where 0.5 was allowed and predicting no change gives 1.03", "least_change_taken_as_resolved": "0.65 eV"}}, "failed": {"barrier for electrons": "an error in a change of 1.63 eV, against a bar of 0.50 and 1.60 for predicting no change"}}, "known_limit": "Against 12 measured cases on GaN and SiC, ten of this method's conduction edges were within about 0.8 eV, as often high as low. MgO's was about 3 eV too low, and that of an oxide of Al and Ti 1.5 eV too high. So a change in the barrier for electrons between insulators was no better than predicting none.", "caveats": ["By our own rule, a cell is partly crystallised if its cations' strongest Bragg peak is over half a perfect crystal's. Glassy ones have 0.15 to 0.4 of it, and some lie between.", "The hybrid's gaps of these glasses can miss those of real films by about 2 eV either way. Silica's is 9.9 eV against a measured 8.9 (Afanas'ev and Stesmans, 2000), and MgO's barriers on GaN are 2.3 eV for holes and 0.1 for electrons, against a measured 1.2 and 2.8 (Supardan and colleagues, 2019)."], "quench_ps": 13.8, "partly_crystallised": false, "density_g_cm3": 7.062, "optical_permittivity_zz": 4.291, "gap_ev": {"r2scan": 1.761, "hse06": 2.713, "dielectric_dependent_pbe0": 3.285, "dielectric_dependent_pbe0_with_vibrations": 3.184}, "cations": {"Hf": {"anions_around": 5.889, "median_bond_angstrom": 2.081}, "In": {"anions_around": 5.278, "median_bond_angstrom": 2.143}}, "largest_force_left_ev_angstrom": 0.024, "structure_from_learned_potential": {"lattice_angstrom": [[11.801, 0.0, 0.0], [0.0, 11.801, 0.0], [0.0, 0.0, 11.801]], "sites_fractional": [["O", 0.7602, 0.3791, 0.6209], ["O", 0.824, 0.0585, 0.6411], ["O", 0.0726, 0.0043, 0.5692], ["O", 0.5353, 0.5175, 0.9304], ["In", 0.1856, 0.7704, 0.3485], ["O", 0.7274, 0.8849, 0.017], ["O", 0.2176, 0.564, 0.6558], ["In", 0.1031, 0.1795, 0.6537], ["In", 0.1792, 0.4487, 0.7882], ["In", 0.322, 0.8418, 0.0512], ["O", 0.9928, 0.9856, 0.8093], ["Hf", 0.7163, 0.7617, 0.5609], ["In", 0.2976, 0.1814, 0.9143], ["O", 0.5045, 0.3594, 0.2526], ["In", 0.2371, 0.3476, 0.4957], ["O", 0.7911, 0.8161, 0.7367], ["In", 0.4656, 0.315, 0.682], ["In", 0.8996, 0.6062, 0.0908], ["In", 0.0631, 0.1363, 0.1225], ["In", 0.1, 0.4638, 0.2832], ["O", 0.7365, 0.5516, 0.8298], ["O", 0.9721, 0.133, 0.2811], ["O", 0.1442, 0.826, 0.9882], ["O", 0.2556, 0.7322, 0.516], ["In", 0.4153, 0.887, 0.7629], ["In", 0.771, 0.7476, 0.9045], ["O", 0.2323, 0.6184, 0.2538], ["O", 0.227, 0.9458, 0.4162], ["O", 0.2703, 0.3851, 0.3227], ["O", 0.1282, 0.4836, 0.4592], ["O", 0.7251, 0.17, 0.2009], ["Hf", 0.0761, 0.6164, 0.5622], ["O", 0.5507, 0.9937, 0.8095], ["In", 0.892, 0.7818, 0.3533], ["In", 0.3377, 0.0005, 0.2856], ["O", 0.7589, 0.3246, 0.8707], ["In", 0.021, 0.3808, 0.0136], ["In", 0.9435, 0.9073, 0.6549], ["O", 0.9459, 0.5219, 0.609], ["O", 0.7553, 0.0775, 0.8784], ["O", 0.0406, 0.7494, 0.6765], ["O", 0.9492, 0.7308, 0.1941], ["O", 0.4357, 0.55, 0.4518], ["O", 0.6252, 0.1553, 0.4776], ["O", 0.0413, 0.6951, 0.4187], ["In", 0.2892, 0.2586, 0.2071], ["In", 0.9102, 0.1417, 0.8465], ["O", 0.4529, 0.2636, 0.851], ["O", 0.4795, 0.9379, 0.3597], ["O", 0.8544, 0.4384, 0.06], ["O", 0.847, 0.2556, 0.4573], ["O", 0.5785, 0.1043, 0.0315], ["In", 0.5439, 0.6698, 0.0565], ["In", 0.8533, 0.2622, 0.2866], ["In", 0.7065, 0.9735, 0.7402], ["O", 0.7524, 0.8825, 0.2713], ["In", 0.8665, 0.4264, 0.7484], ["O", 0.4094, 0.2929, 0.5202], ["O", 0.3782, 0.9488, 0.9302], ["O", 0.3842, 0.9787, 0.6132], ["O", 0.9838, 0.2145, 0.9845], ["Hf", 0.7086, 0.4521, 0.9706], ["In", 0.5236, 0.012, 0.5114], ["O", 0.1387, 0.1993, 0.4792], ["Hf", 0.3656, 0.618, 0.5927], ["O", 0.4533, 0.4939, 0.7006], ["O", 0.5333, 0.6341, 0.2377], ["O", 0.1879, 0.5931, 0.8941], ["O", 0.2635, 0.3629, 0.9188], ["O", 0.9353, 0.7009, 0.9409], ["O", 0.1971, 0.1097, 0.2616], ["O", 0.1974, 0.0761, 0.0183], ["O", 0.6125, 0.2127, 0.6947], ["O", 0.9249, 0.4239, 0.3112], ["In", 0.5454, 0.2984, 0.4103], ["In", 0.6243, 0.1947, 0.8749], ["In", 0.5638, 0.9383, 0.977], ["In", 0.155, 0.9748, 0.8757], ["O", 0.212, 0.1119, 0.7778], ["O", 0.1204, 0.3096, 0.1538], ["Hf", 0.7598, 0.2084, 0.5896], ["In", 0.39, 0.5193, 0.2788], ["O", 0.6525, 0.6231, 0.6303], ["Hf", 0.0858, 0.0583, 0.3903], ["O", 0.7898, 0.6356, 0.4297], ["Hf", 0.5707, 0.6067, 0.773], ["O", 0.9441, 0.2432, 0.7047], ["O", 0.4454, 0.7195, 0.7014], ["O", 0.6755, 0.4192, 0.4022], ["Hf", 0.4245, 0.3928, 0.9812], ["In", 0.5851, 0.8237, 0.279], ["O", 0.6273, 0.9036, 0.5967], ["In", 0.6153, 0.581, 0.3962], ["O", 0.2308, 0.855, 0.7616], ["O", 0.7189, 0.6216, 0.05], ["In", 0.0486, 0.862, 0.1361], ["O", 0.8601, 0.8416, 0.5146], ["O", 0.3705, 0.6801, 0.0219], ["O", 0.2194, 0.3227, 0.6708], ["O", 0.4349, 0.149, 0.2639], ["In", 0.8414, 0.456, 0.4741], ["O", 0.597, 0.7504, 0.4378], ["O", 0.3913, 0.2396, 0.0649], ["O", 0.5906, 0.3376, 0.0348], ["In", 0.2253, 0.9018, 0.5889], ["O", 0.0665, 0.5278, 0.1122], ["In", 0.7885, 0.998, 0.1408], ["Hf", 0.5562, 0.2151, 0.1559], ["O", 0.3505, 0.4668, 0.1115], ["O", 0.0332, 0.9044, 0.3142], ["O", 0.2403, 0.868, 0.2021], ["In", 0.2274, 0.5882, 0.066], ["O", 0.9542, 0.9971, 0.0821], ["O", 0.0116, 0.4402, 0.8471], ["O", 0.5863, 0.7436, 0.8862], ["O", 0.5031, 0.8461, 0.12], ["In", 0.0856, 0.7225, 0.8444]]}, "structure_after_r2scan": {"lattice_angstrom": [[11.538, 0.106, 0.03], [0.106, 11.599, -0.042], [0.03, -0.042, 12.11]], "sites_fractional": [["O", 0.7588, 0.381, 0.6192], ["O", 0.8219, 0.0573, 0.6374], ["O", 0.0708, 0.0043, 0.5738], ["O", 0.5295, 0.5186, 0.9248], ["In", 0.1866, 0.7724, 0.3535], ["O", 0.7323, 0.8788, 0.0196], ["O", 0.2241, 0.5544, 0.6466], ["In", 0.1095, 0.1753, 0.6587], ["In", 0.1909, 0.4457, 0.7845], ["In", 0.3193, 0.8701, 0.0561], ["O", 0.9819, 0.9828, 0.8093], ["Hf", 0.71, 0.7559, 0.5581], ["In", 0.3068, 0.1626, 0.9257], ["O", 0.5061, 0.3625, 0.2514], ["In", 0.2376, 0.3454, 0.4915], ["O", 0.79, 0.8107, 0.7331], ["In", 0.4442, 0.3041, 0.6802], ["In", 0.9026, 0.6075, 0.0846], ["In", 0.0567, 0.1391, 0.1264], ["In", 0.0996, 0.4699, 0.279], ["O", 0.7375, 0.5516, 0.8296], ["O", 0.9681, 0.1371, 0.2822], ["O", 0.1444, 0.8203, 0.9958], ["O", 0.2581, 0.7288, 0.5177], ["In", 0.4118, 0.8905, 0.7671], ["In", 0.7735, 0.7458, 0.8976], ["O", 0.2296, 0.6212, 0.2557], ["O", 0.2245, 0.9448, 0.4224], ["O", 0.2702, 0.3852, 0.3207], ["O", 0.1224, 0.4786, 0.4565], ["O", 0.7233, 0.1704, 0.2044], ["Hf", 0.0795, 0.6155, 0.5604], ["O", 0.5486, 0.9969, 0.8103], ["In", 0.8899, 0.781, 0.355], ["In", 0.3369, 0.001, 0.2947], ["O", 0.7602, 0.3183, 0.8655], ["In", 0.0441, 0.3815, 0.0018], ["In", 0.9415, 0.9043, 0.6544], ["O", 0.9462, 0.525, 0.6109], ["O", 0.7542, 0.0718, 0.8715], ["O", 0.0473, 0.7482, 0.6757], ["O", 0.9474, 0.7279, 0.1964], ["O", 0.4424, 0.5401, 0.4464], ["O", 0.6305, 0.1546, 0.473], ["O", 0.0414, 0.6945, 0.421], ["In", 0.2875, 0.2554, 0.2078], ["In", 0.9058, 0.1512, 0.8472], ["O", 0.4482, 0.2629, 0.8517], ["O", 0.479, 0.9415, 0.3728], ["O", 0.8637, 0.4364, 0.0467], ["O", 0.8615, 0.2527, 0.4627], ["O", 0.5853, 0.1084, 0.0275], ["In", 0.543, 0.6766, 0.0568], ["In", 0.844, 0.2685, 0.2956], ["In", 0.7039, 0.9718, 0.7342], ["O", 0.7497, 0.8821, 0.273], ["In", 0.8686, 0.4276, 0.7449], ["O", 0.4095, 0.2798, 0.5131], ["O", 0.3788, 0.969, 0.9306], ["O", 0.3764, 0.9868, 0.622], ["O", 0.9957, 0.2126, 0.9785], ["Hf", 0.7118, 0.4491, 0.9676], ["In", 0.5178, 0.0217, 0.5202], ["O", 0.1367, 0.1985, 0.4876], ["Hf", 0.3754, 0.613, 0.5882], ["O", 0.4523, 0.4889, 0.6984], ["O", 0.5343, 0.6381, 0.2343], ["O", 0.2041, 0.592, 0.8887], ["O", 0.2502, 0.356, 0.9263], ["O", 0.9408, 0.6975, 0.9358], ["O", 0.1935, 0.1117, 0.2715], ["O", 0.1973, 0.0617, 0.0328], ["O", 0.6039, 0.2068, 0.6878], ["O", 0.9247, 0.429, 0.3106], ["In", 0.5447, 0.2977, 0.4052], ["In", 0.6199, 0.1913, 0.8655], ["In", 0.5699, 0.9396, 0.9742], ["In", 0.1381, 0.9757, 0.8858], ["O", 0.2012, 0.1152, 0.7957], ["O", 0.1198, 0.3101, 0.1534], ["Hf", 0.7587, 0.2089, 0.586], ["In", 0.3893, 0.5195, 0.2747], ["O", 0.648, 0.6207, 0.6336], ["Hf", 0.079, 0.0625, 0.3942], ["O", 0.7902, 0.6312, 0.4302], ["Hf", 0.5664, 0.606, 0.7746], ["O", 0.946, 0.2443, 0.7047], ["O", 0.4398, 0.7199, 0.7023], ["O", 0.6876, 0.4073, 0.3907], ["Hf", 0.4183, 0.3946, 0.9788], ["In", 0.5799, 0.8258, 0.2831], ["O", 0.6176, 0.9001, 0.598], ["In", 0.6214, 0.5741, 0.3818], ["O", 0.2267, 0.8583, 0.7698], ["O", 0.7174, 0.619, 0.0457], ["In", 0.0505, 0.8612, 0.1444], ["O", 0.8562, 0.8382, 0.5158], ["O", 0.3699, 0.7031, 0.023], ["O", 0.2433, 0.3152, 0.6697], ["O", 0.4376, 0.1465, 0.2574], ["In", 0.8495, 0.4539, 0.4769], ["O", 0.5911, 0.7436, 0.436], ["O", 0.39, 0.2414, 0.0659], ["O", 0.5889, 0.3442, 0.0363], ["In", 0.2228, 0.8971, 0.5934], ["O", 0.0738, 0.5314, 0.1056], ["In", 0.784, 0.9952, 0.1437], ["Hf", 0.5579, 0.2179, 0.1522], ["O", 0.3535, 0.4792, 0.1065], ["O", 0.0291, 0.9055, 0.3184], ["O", 0.2407, 0.8691, 0.2083], ["In", 0.2287, 0.6076, 0.0626], ["O", 0.9525, 0.9964, 0.0867], ["O", 0.019, 0.4413, 0.8391], ["O", 0.5829, 0.7495, 0.8854], ["O", 0.5041, 0.8614, 0.1243], ["In", 0.0942, 0.7217, 0.8411]]}, "run_times": ["r²SCAN and HSE06 on the channel's crystal in our DFT code (4 atoms): 11 s on 16 vCPUs (Intel Xeon).", "melt, quench and vibrations of the glass with PET-MAD, 6 runs (117 atoms): 931 to 2,139 s each on 4 vCPUs (AMD EPYC, Intel Xeon).", "r²SCAN relaxation of the glass in our DFT code, 6 runs (117 atoms): 132 to 347 s each on 16 vCPUs (AMD EPYC, Intel Xeon).", "levels of the glass in our DFT code, once with HSE06 and twice with dielectric-dependent PBE0, 6 runs (117 atoms): 385 to 1,039 s each on 16 vCPUs (AMD EPYC, Intel Xeon).", "melt and quench of the insulator on the channel with PET-MAD, 10 runs (294 atoms): 788 to 3,379 s each on 16 vCPUs (AMD EPYC, Intel Xeon).", "r²SCAN relaxation of the stack in our DFT code, 10 runs (384 atoms): 342 to 1,810 s each on 16 vCPUs (AMD EPYC, Intel Xeon)."]}